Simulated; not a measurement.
{"formula": "KYTe2", "space_group": "R-3m", "property": "dielectric response", "method": {"name": "r²SCAN perturbation theory for the field, and r²SCAN+rVV10 finite displacements for the vibrations, at 0 K", "program": "dft", "known_error": "In our tests against measurements, in r²SCAN, electronic permittivities of main-group and closed-shell compounds were typically 4% too high (65 crystals), and static ones under 20 were 4% off (85, mostly measured at room temperature)."}, "notes": ["The indices and the reflectance, at normal incidence, hold well below the gap and above the vibrations, and the polarisability is by Clausius and Mossotti's relation. A single permittivity is a mean over directions, and the single index and the reflectance follow from the mean electronic permittivity. The principal indices are listed lowest first, and the birefringence is their spread.", "Tensors have x along a and y in the plane of a and b, and a Born tensor is that of the atom at its site's listed position, with a row for each direction of the field.", "The listed frequencies are harmonic, at Γ and transverse, with each degenerate set given once. Stability away from Γ wasn't calculated.", "The values leave out spin–orbit coupling.", "The remaining notes are on the crystal's structure and ground state.", "The gap in r²SCAN+rVV10 is typically 20 to 30% too narrow, by our tests.", "With spin–orbit coupling a gap in r²SCAN+rVV10 is usually too narrow, so it needn't be nearer the real one than the gap without."], "structure": {"cell": {"a": 4.464, "c": 24.301}, "sites": [["K", "3a", 0, 0, 0], ["Y", "3b", 0, 0, 0.5], ["Te", "6c", 0, 0, 0.2373]], "relaxed_in": "r²SCAN+rVV10", "starting_structure": "a calculated one from the Materials Project"}, "values": {"static_permittivity": 11.4, "electronic_permittivity": 5.9, "ionic_permittivity": 5.46, "refractive_index": 2.43, "principal_refractive_indices": [2.17, 2.549, 2.549], "birefringence": 0.379, "reflectance_below_the_gap": 0.174, "electronic_polarisability_Å3_per_formula_unit": 20.7, "static_permittivity_tensor": [[13.3, 0, 0], [0, 13.3, 0], [0, 0, 7.39]], "electronic_permittivity_tensor": [[6.5, 0, 0], [0, 6.5, 0], [0, 0, 4.71]], "born_charges_e": [{"site": "K", "mean": 1.25, "tensor": [[0.98, 0, 0], [0, 0.98, 0], [0, 0, 1.77]]}, {"site": "Y", "mean": 3.38, "tensor": [[4.25, 0, 0], [0, 4.25, 0], [0, 0, 1.64]]}, {"site": "Te", "mean": -2.31, "tensor": [[-2.62, 0, 0], [0, -2.62, 0], [0, 0, -1.71]]}], "infrared_active_frequencies_cm-1": [101, 131, 137, 186], "permittivity_that_each_adds": [0.0, 4.56, 0.79, 0.1], "other_optical_frequencies_cm-1": [94, 120], "highest_polar_longitudinal_frequency_cm-1": 197}, "ground_state": {"method": "r²SCAN+rVV10", "program": "dft", "energy_above_hull_meV_per_atom": 0, "magnetic_order": "none"}, "notes_on_the_results": {"notes": ["Of the 5.46 that the ions add to the mean permittivity, 4.56 comes from the vibration at 131 cm⁻¹ (kinetic energy 61% Y and 32% Te) and 0.79 from that at 137 cm⁻¹ (84% K and 16% Te). The polar vibrations' mean frequency, weighted by what each adds and taken over inverse squares, is 133 cm⁻¹.", "The lowest optical vibration's kinetic energy is 100% Te, and the highest one's 76% Y and 18% Te.", "The structure's symmetry forbids piezoelectricity."]}, "run_times": {"this_property": ["r²SCAN+rVV10 finite-difference Γ-point phonons with their ground state (4 atoms, 108 k-points): 27 s on 4 vCPUs (Intel Xeon 6975P-C).", "r²SCAN DFPT permittivity and Born charges with their ground state (4 atoms, 108 k-points, 500-point k-mesh for the density and further k-points of its own for the field's response): 81 s on 4 vCPUs (AMD EPYC).", "Together these used 7.2 vCPU-minutes."]}}